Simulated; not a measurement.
{"formula": "TaNi4B2", "space_group": "Cmmm", "property": "relaxed structure and formation energy", "method": {"name": "r²SCAN", "program": "dft", "known_error": "On magnetic metals in our tests, it missed measured formation enthalpies by 0.08 eV per atom and volumes by 2% on average. Its competing phases and elements may have used any of our builds. Put on one zero, their energies agreed within 0.13 meV per atom in nine of ten, but about one magnetic run in fifty ended in another state."}, "notes": ["A learned potential took the relaxation's first steps, and DFT finished it. No distortion of lower symmetry was looked for, except any that an order of spins or orbitals brings, so the crystal may be unstable against one.", "The values with spin–orbit coupling rest on a further run, with no atom moved and the spins started along c. All the others leave it out.", "The hull is built from a list of measured and predicted phases of these elements, in the same method. Most of those were relaxed by a learned potential and then loosely by DFT, which in a few left the potential's cell as it was.", "In our tests the cohesive energies of 22 transition metals missed by 0.4 eV per atom on average, and a compound carries its elements' errors in proportion.", "The states at the Fermi level are averaged over about 0.1 eV.", "A label such as Ni1 counts that element's sites, in the structure's order.", "The formation energy is relative to bcc Ta, ferromagnetic fcc Ni and α-rhombohedral B.", "Our list of phases has no other structure of this formula, so none was compared."], "caution": "Some of these results are doubtful; see the notes after them.", "structure": {"cell": {"a": 3.356, "b": 12.194, "c": 3.353}, "sites": [["Ta", "2a", 0, 0, 0], ["Ni", "4i", 0, 0.3267, 0], ["Ni", "4j", 0, 0.1735, 0.5], ["B", "4j", 0, 0.4285, 0.5]], "relaxed_in": "r²SCAN", "before_relaxation": {"source": "a calculated one from the Alexandria database", "space_group": "Cmmm", "cell": {"a": 3.385, "b": 12.288, "c": 3.39}, "sites": [["Ta", "2a", 0, 0, 0], ["Ni", "4i", 0, 0.3275, 0], ["Ni", "4j", 0, 0.1729, 0.5], ["B", "4j", 0, 0.429, 0.5]]}}, "values": {"formation_energy_eV_per_atom": -0.389, "energy_above_hull_meV_per_atom": 69, "cohesive_energy_eV_per_atom": 5.95, "band_gap_eV": 0.0, "states_at_fermi_level_per_eV_per_atom": 0.71, "unenhanced_sommerfeld_coefficient_mJ_per_K2_per_mol_of_atoms": 1.67, "density_g_per_cm3": 10.58, "volume_Å3_per_atom": 9.8, "magnetic_order": "ferromagnetic", "kind_of_order_is_decided_in_this_method": false, "net_moment_μB_per_formula_unit": 0.61, "formation_energy_with_spin_orbit_eV_per_atom": -0.388, "band_gap_with_spin_orbit_eV": 0.0, "dimensions_of_bonding": 3, "is_polar": false, "nearest_neighbours_Å": {"B–B": 1.74, "Ni–B": 2.09, "Ta–B": 2.53}, "neighbours": {"Ta": "8 B at 2.53 Å, 8 Ni at 2.70 Å and 4 Ta (2 at 3.35 and 2 at 3.36 Å)", "Ni1": "2 B at 2.09 Å (107° apart), 8 Ni (4 at 2.37 and 4 at 2.51 Å) and 2 Ta at 2.70 Å", "Ni2": "2 B at 2.09 Å (107° apart), 8 Ni (4 at 2.37 and 4 at 2.51 Å) and 2 Ta at 2.70 Å", "B": "1 B at 1.74 Å, 4 Ni at 2.09 Å and 4 Ta at 2.53 Å"}, "lowest_mixture_of_other_formulas": [{"formula": "Ta3Ni20B6", "space_group": "Fm-3m", "share_of_atoms": 0.731, "formation_energy_eV_per_atom": -0.379, "structure_is_from": "the Materials Project"}, {"formula": "TaNiB2", "space_group": "Pnma", "share_of_atoms": 0.269, "formation_energy_eV_per_atom": -0.674, "structure_is_from": "the Materials Project"}], "energy_above_that_mixture_meV_per_atom": 69}, "notes_on_the_results": {"notes": ["The magnetic order is undecided, since the lowest states are too close to rank with confidence. DFT often gives a metal weak moments that the real one lacks, so this one's may not be real.", "Its states at the Fermi level have no value with spin–orbit coupling, since the ground state and the further runs with it and without it don't all have the same net moment, which may or may not be the coupling's doing."]}, "run_times": {"relaxation_and_ground_state": ["The learned potential PET-OMat, first guess at the structure, which DFT may not use (7 atoms): 8 s on 4 vCPUs (AMD EPYC).", "r²SCAN single point, 18 runs: from 7 s (7 atoms, 512 k-points, light settings) to 51 s (14 atoms, 256 k-points, spin-polarised, light settings) on 4 vCPUs, summing to 6.5 min.", "r²SCAN single point, 21 runs (spin-polarised): from 11 s (14 atoms, 288 k-points, light settings) to 31 s (14 atoms, 640 k-points) on 16 vCPUs, summing to 5.9 min.", "r²SCAN relaxation, 4 runs: from 10 s (7 atoms, 1,350 k-points, 4 steps) to 71 s (14 atoms, 640 k-points, spin-polarised, 5 steps) on 16 vCPUs (AMD EPYC), summing to 1.9 min.", "r²SCAN relaxation (7 atoms, 512 k-points, 6 steps): 17 s on 4 vCPUs (Intel Xeon).", "r²SCAN single point with band energies (7 atoms, 1,280 k-points, bands at 506 k-points, spin-polarised): 22 s on 16 vCPUs (Intel Xeon).", "r²SCAN single point with density of states (7 atoms, 288 k-points, 2,304-point k-mesh for the density of states, spin-polarised): 11 s on 16 vCPUs (AMD EPYC).", "r²SCAN+SOC single point with density of states (7 atoms, 288 k-points, 2,304-point k-mesh for the density of states): 25 s on 16 vCPUs (AMD EPYC).", "Together these used 2.8 vCPU-hours."]}}